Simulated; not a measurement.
{"formula": "VMnCoIr", "space_group": "Pmmm", "property": "magnetic moments under pressure", "method": {"name": "r²SCAN, from cells of slightly less and more volume with the shape and atoms relaxed, at 0 K", "program": "dft", "known_error": "In our tests of r²SCAN on three strongly magnetic metals, the net moment's fall with pressure was within 12% of the measured one in two of them, but three times too small in YFe₂, and in 29 crystals whose d ln m/d ln V was 1 or more, another meta-GGA found no magnetic order in half, and typically differed by a factor of two in the rest."}, "notes": ["The values leave out spin–orbit coupling.", "The remaining notes are on the crystal's structure and ground state.", "r²SCAN puts the magnetic metals Cr, Fe and Co too low in energy beside many of their compounds, so one that has been made can seem unstable, most of all where that element is among its competing phases.", "r²SCAN can give a metal moments that are too large, or that the real one lacks, and can choose the wrong order."], "caution": "The crystal's structure or ground state is in some doubt; see the notes after the results.", "structure": {"cell": {"a": 2.979, "b": 4.14, "c": 4.24}, "sites": [["V", "1a", 0, 0, 0], ["Mn", "1g", 0, 0.5, 0.5], ["Co", "1d", 0.5, 0, 0.5], ["Ir", "1f", 0.5, 0.5, 0]], "relaxed_in": "r²SCAN", "starting_structure": "a calculated one from the Alexandria database"}, "values": {"log_moment_slope_with_log_volume": 0.41, "hydrostatic_bulk_modulus_GPa": 218}, "ground_state": {"method": "r²SCAN", "program": "dft", "energy_above_hull_meV_per_atom": 62, "magnetic_order": "ferromagnetic"}, "notes_on_the_results": {"notes": ["With 2% less and more volume (steps of 0.02 in ln V), and the shape and atoms relaxed, in the same magnetic order, the pressure changes by +4.56 and −4.14 GPa, which is a bulk modulus of 218 GPa. Each 1% of volume changes a by 0.28%, b by 0.33% and c by 0.39%.", "The integral of the spin density's size, which is 1.58 μB per atom, changes by −0.80% when squeezed and by +0.84% when stretched, so d ln m/d ln V is 0.41. The net moment changes by −0.026 and +0.028 μB per formula unit.", "The remaining notes are on the crystal's structure and ground state.", "The crystal's relaxation moved far from the starting structure."]}, "run_times": {"this_property": ["r²SCAN relaxation in a fixed cell, 6 runs (4 atoms, 3,872 k-points, spin-polarised, 1 step): 17 to 23 s each on 16 vCPUs (AMD EPYC), summing to 2.0 min."]}}